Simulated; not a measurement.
{"formula": "LiPb2SbSe4", "space_group": "Imma", "property": "Mössbauer parameters", "of": {"nucleus": "121Sb"}, "method": {"name": "r²SCAN+rVV10", "program": "dft", "known_error": "In our tests its isomer shifts missed 16 measured ones by 0.5 mm/s on average, and its quadrupole couplings missed 83 measured ones of various elements, three of them Sb's, by 10% in the median."}, "notes": ["The parameters are for atoms at rest. Velocities are for the γ ray of 37.13 keV. The coupling is eQVzz, for the ground level's tabulated quadrupole moment Q of −543 mb (Stone, IAEA, INDC(NDS)-0833, 2021).", "The isomer shift is against InSb, from the density at the nucleus by a straight line that is fitted to the measured shifts of 16 sites. In our tests that line put InSb itself at +0.47 mm/s, and not at zero. How well it ranks similar crystals hasn't been tested.", "Spin–orbit coupling is left out, which can move the gradients at and beside Pb and Sb. In our tests it moved some heavy elements' by next to nothing, and Bi's in Bi₂Se₃ by over half.", "The remaining notes are on the crystal's structure and ground state.", "The ground state's two gaps alone don't show whether spin–orbit coupling has inverted the bands."], "caution": "The crystal's structure or ground state is in some doubt; see the notes after the results.", "structure": {"cell": {"a": 8.332, "b": 8.434, "c": 11.708}, "sites": [["Li", "4a", 0, 0, 0], ["Pb", "4b", 0, 0, 0.5], ["Pb", "4c", 0.25, 0.25, 0.25], ["Sb", "4d", 0.25, 0.25, 0.75], ["Se", "8h", 0, 0.0126, 0.7618], ["Se", "8i", 0.2346, 0.25, 0.9933]], "relaxed_in": "r²SCAN+rVV10", "starting_structure": "a calculated one from the Alexandria database"}, "values": {"sites": {"Sb": {"isomer_shift_mm_per_s": -7.27, "quadrupole_coupling_mm_per_s": 2.98, "Vzz_1e21_V_per_m2": -6.79, "asymmetry": 0.08, "Vzz_axis": "towards a neighbouring Se"}}}, "ground_state": {"method": "r²SCAN+rVV10", "program": "dft", "energy_above_hull_meV_per_atom": 30, "magnetic_order": "none"}, "notes_on_the_results": {"notes": ["By Löwdin's projections, Sb's valence shell holds 1.91 s and 2.42 p electrons, of which the p orbital along the axis of Vzz holds 0.83 electrons, and the two across it 0.79 each on average. These counts move charge from anions to cations, so they compare only between sites with like neighbours, and to about 0.03 electron. In our tests an imbalance of under 0.2 electron followed the gradient poorly. In a few test crystals an s electron was worth about −19 mm/s of shift, and a p electron +1.", "The remaining notes are on the crystal's structure and ground state.", "The ground state's bands, in r²SCAN+rVV10, touch or overlap only slightly, and that functional can close a real gap."]}, "run_times": {"this_property": ["r²SCAN+rVV10 single point with electric field gradients, 2 runs (16 atoms): 19 s (6×6×6 k-mesh) and 34 s (8×8×8 k-mesh) on 16 vCPUs (Intel Xeon).", "r²SCAN+rVV10 single point (16 atoms, 6×6×6 k-mesh): 33 s on 16 vCPUs (Intel Xeon).", "Together these used 23 vCPU-minutes."]}}